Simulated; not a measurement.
{"formula": "Ag2SbS3", "space_group": "Immm", "property": "orbital make-up of the electronic states", "method": {"name": "r²SCAN, with Löwdin's projections of the states", "program": "our DFT code", "known_error": "In our tests on 61 crystals, our DFT code and VASP agreed within 0.05 eV on a centre and 1 point on a share nine times in ten, but another choice of orbitals often changes a share by 10 to 60% of itself, and typically moves a centre by 0.1 eV, or by 0.3 for an early metal's d and 0.7 for a metal's p."}, "notes": ["Our DFT code projects the states on free atoms' orbitals, made orthogonal by Löwdin's method, and our own script averages over energy, so counts and shares are approximate.", "A shell's centre is the mean energy of the middle 80% of its filled states, over all its element's atoms, and its marks are the means around their 10% and 90% points. Its count includes its share of the bonds, so a formally empty shell has one too.", "Energies are from the Fermi level, and states are counted down to −12 eV, or −17 for Sb 5s, Sb 5p and S 3p. A shell may have gaps between its marks, so its centre is a mean and needn't be a level. Weight in a distant band can pull a mark far out, and the centre too.", "Densities of states are of both spins, and are converged to about 5%, except beside narrow peaks and in dips. Those at the Fermi level are averaged over about 0.1 eV, so beside a steep edge they take in its tail.", "The rest of the states lies in shells that aren't named, such as most elements' outer s, or in no orbital, as between the atoms. Most metals' empty p shells aren't projected on, so their neighbours' counts and shares take in part of that weight.", "These states are calculated without spin–orbit coupling, which would split Sb 5p."], "structure": {"cell": {"a": 3.863, "b": 5.294, "c": 11.687}, "sites": [["Ag", "4i", 0, 0, 0.3343], ["Sb", "2a", 0, 0, 0], ["S", "2d", 0.5, 0, 0.5], ["S", "4j", 0.5, 0, 0.1626]], "relaxed_in": "r²SCAN", "starting_structure": "a calculated one from the Alexandria database"}, "values": {"filled_shells": {"Ag 4d": {"electrons_per_atom": 9.8, "centre_eV": -3.6, "lower_mark_eV": -4.9, "upper_mark_eV": -2.0}, "Sb 5s": {"electrons_per_atom": 1.8, "centre_eV": -8.95, "lower_mark_eV": -14.2, "upper_mark_eV": -1.9}, "Sb 5p": {"electrons_per_atom": 2.3, "centre_eV": null, "lower_mark_eV": null, "upper_mark_eV": -1.6}, "S 3p": {"electrons_per_atom": 4.7, "centre_eV": -3.35, "lower_mark_eV": -6.0, "upper_mark_eV": -0.7}}, "states_at_the_fermi_level_per_eV_per_atom": 0.38, "mean_states_per_eV_per_atom_in_ranges_from_the_fermi_level": {"−1.5 to 0 eV": 0.55, "−0.3 to 0 eV": 0.45, "0 to 0.3 eV": 0.27, "0 to 1.5 eV": 0.14}, "shares_at_the_fermi_level_percent": {"S 3p": 61, "Ag 4d": 22, "Sb 5p": 6, "Sb 5s": 5, "the rest": 5}, "states_at_the_fermi_level_per_eV_per_atom_of_its_element": {"Ag 4d": 0.25, "Sb 5s": 0.12, "Sb 5p": 0.14, "S 3p": 0.47}}, "ground_state": {"method": "r²SCAN", "program": "our DFT code", "energy_above_hull_meV_per_atom": 46, "magnetic_order": "none"}, "notes_on_the_results": {"notes": ["Part of Sb 5p lies far down, among the s bands, which pull its lower mark down to −13.4 eV, and can pull its centre too, which comes out at −5.62 eV, so neither is given as a value.", "Within 1.5 eV of the Fermi level the density of states, per eV and atom and averaged over about 0.1 eV, is highest (0.63) at −0.55 eV. Within 1.5 eV of the Fermi level it is lowest (0.033) at +0.95 eV."]}, "run_times": {"this_property": ["Our DFT code, r²SCAN single point with density of states (6 atoms, 10×10×10 k-mesh, 18×18×18 k-mesh for the density of states): 49 s on 16 vCPUs (Intel Xeon)."]}}